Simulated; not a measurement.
{"formula": "BiNiAtO6", "space_group": "P-31c", "property": "orbital make-up of the electronic states", "method": {"name": "r²SCAN+U (U = 2.4 eV on Ni), with Löwdin's projections of the states", "program": "our DFT code", "known_error": "In our tests on eleven compounds of Cr to Ni, VASP's U, which acts on other orbitals than our DFT code's, gave the d states 1 to 9 points more of the valence edge, in one made the lowest empty state another band's, and moved the d states' centre up by up to 0.4 eV and the anion's p down by up to 0.6 in the five where those were compared, while another choice of orbitals often changes a share by 10 to 60% of itself."}, "notes": ["Our DFT code projects the states on free atoms' orbitals, made orthogonal by Löwdin's method, and our own script averages over energy, so counts and shares are approximate.", "A shell's centre is the mean energy of the middle 80% of its filled states, over all its element's atoms, and its marks are the means around their 10% and 90% points. Its count includes its share of the bonds, so a formally empty shell has one too.", "What a shell has below the lowest energy that is counted, as in the 2s bands of N, O and F, is left out, so its count can be short.", "Energies are from the valence-band top, and states are counted down to −12 eV, or −17 for Bi 6s. A shell may have gaps between its marks, so its centre is a mean and needn't be a level. Weight in a distant band can pull a mark far out, and the centre too.", "The U lowers the filled states of the shell that it acts on and raises the empty ones, so these figures depend on its size.", "The shares of the highest filled and the lowest empty state are means over any states that are degenerate with them. Those within 0.3 eV can differ, since a flatter band nearby can outweigh that state.", "The rest of the states lies in shells that aren't named, such as most elements' outer s, or in no orbital, as between the atoms. Most metals' empty p shells aren't projected on, so their neighbours' counts and shares take in part of that weight.", "These states are calculated without spin–orbit coupling, which would split At 6p and Bi 6p.", "The remaining notes are on the crystal's structure and ground state.", "Nearly all the compounds of At from which the hull is built are copies of like elements' compounds, so a missing competing phase is likelier than usual.", "Spin–orbit coupling, left out unless a result names it, is strong in At. In our r²SCAN tests it raised four astatides' formation energies by 0.2 eV per At atom, lowered KAtF₄'s by as much, and narrowed the astatides' gaps by up to 0.9 eV.", "In our tests on oxides of divalent Mn or Ni, the gap in r²SCAN with a U was mostly too narrow, by up to 1.8 eV.", "r²SCAN+U can choose the wrong magnetic order, or give one to a crystal that really has none."], "caution": "The crystal's structure or ground state is in some doubt; see the notes after the results.", "values": {"filled_shells": {"Bi 6s": {"electrons_per_atom": 1.8, "centre_eV": -8.5, "lower_mark_eV": -10.5, "upper_mark_eV": -1.0}, "Bi 6p": {"electrons_per_atom": 1.1, "centre_eV": -4.46, "lower_mark_eV": -6.8, "upper_mark_eV": -2.2}, "Ni 3d": {"electrons_per_atom": 8.2, "centre_eV": -2.98, "lower_mark_eV": -5.5, "upper_mark_eV": -1.1}, "At 6p": {"electrons_per_atom": 1.6, "centre_eV": -6.38, "lower_mark_eV": -7.1, "upper_mark_eV": -4.0}, "O 2p": {"electrons_per_atom": 4.9, "centre_eV": -3.14, "lower_mark_eV": -6.2, "upper_mark_eV": -1.2}}, "shares_within_0.3_eV_of_the_valence_band_top_percent": {"O 2p": 71, "Ni 3d": 13, "Bi 6s": 11, "Bi 6p": 1, "At 6p": 1, "the rest": 3}, "shares_within_0.3_eV_of_the_conduction_band_bottom_percent": {"O 2p": 68, "Bi 6p": 6, "Ni 3d": 4, "Bi 6s": 1, "the rest": 21}, "shares_of_the_highest_filled_state_percent": {"O 2p": 71, "Bi 6s": 15, "Ni 3d": 11, "the rest": 2}, "shares_of_the_lowest_empty_state_percent": {"O 2p": 67, "Bi 6p": 9, "Ni 3d": 4, "the rest": 20}}, "structure": {"cell": {"a": 5.309, "c": 9.983}, "sites": [["Bi", "2b", 0, 0, 0], ["Ni", "2c", "1/3", "2/3", 0.25], ["At", "2d", "2/3", "1/3", 0.25], ["O", "12i", 0.0062, 0.3645, 0.6384]], "relaxed_in": "r²SCAN+U (U = 2.4 eV on Ni)", "starting_structure": "a guess, made by putting other elements into another crystal's structure, with its cell estimated from like compounds, by learned potentials and a fit to DFT's volumes"}, "ground_state": {"method": "r²SCAN+U", "program": "our DFT code", "energy_above_hull_meV_per_atom": 83, "magnetic_order": "antiferromagnetic"}, "notes_on_the_results": {"notes": ["The remaining notes are on the crystal's structure and ground state.", "The ground state's band edges weren't searched for again with spin–orbit coupling, so its gap with that may be too wide."]}, "run_times": {"this_property": ["Our DFT code, r²SCAN+U single point with density of states (36 atoms, 72 k-points, 396-point k-mesh for the density of states, spin-polarised): 7.1 min on 16 vCPUs (Intel Xeon)."]}}